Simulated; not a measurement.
{"formula": "MoHS", "space_group": "P2_1/m", "property": "orbital make-up of the electronic states", "method": {"name": "r²SCAN+rVV10, with Löwdin's projections of the states", "program": "our DFT code", "known_error": "In our tests on 61 crystals, our DFT code and VASP agreed within 0.05 eV on a centre and 1 point on a share nine times in ten, but another choice of orbitals often changes a share by 10 to 60% of itself, and typically moves a centre by 0.1 eV, or by 0.3 for an early metal's d and 0.7 for a metal's p."}, "notes": ["Our DFT code projects the states on free atoms' orbitals, made orthogonal by Löwdin's method, and our own script averages over energy, so counts and shares are approximate.", "A shell's centre is the mean energy of the middle 80% of its filled states, over all its element's atoms, and its marks are the means around their 10% and 90% points. Its count includes its share of the bonds, so a formally empty shell has one too.", "Energies are from the Fermi level, and states are counted down to −12 eV, or −17 for Mo 4d and S 3p. A shell may have gaps between its marks, so its centre is a mean and needn't be a level. Weight in a distant band can pull a mark far out, and the centre too.", "Densities of states are of both spins, and are converged to about 5%, except beside narrow peaks and in dips. Those at the Fermi level are averaged over about 0.1 eV, so beside a steep edge they take in its tail.", "The rest of the states lies in shells that aren't named, such as most elements' outer s, or in no orbital, as between the atoms. Most metals' empty p shells aren't projected on, so their neighbours' counts and shares take in part of that weight."], "values": {"filled_shells": {"Mo 4d": {"electrons_per_atom": 5.2, "centre_eV": -3.58, "lower_mark_eV": -7.6, "upper_mark_eV": -0.9}, "H 1s": {"electrons_per_atom": 1.1, "centre_eV": -5.79, "lower_mark_eV": -7.4, "upper_mark_eV": -2.8}, "S 3p": {"electrons_per_atom": 4.2, "centre_eV": -4.18, "lower_mark_eV": -6.2, "upper_mark_eV": -2.2}}, "states_at_the_fermi_level_per_eV_per_atom": 0.31, "mean_states_per_eV_per_atom_in_ranges_from_the_fermi_level": {"−1.5 to 0 eV": 0.31, "−0.3 to 0 eV": 0.25, "0 to 0.3 eV": 0.38, "0 to 1.5 eV": 0.38}, "shares_at_the_fermi_level_percent": {"Mo 4d": 80, "S 3p": 14, "H 1s": 2, "the rest": 4}, "states_at_the_fermi_level_per_eV_per_atom_of_its_element": {"Mo 4d": 0.74, "H 1s": 0.019, "S 3p": 0.13}}, "structure": {"cell": {"a": 4.761, "b": 3.108, "c": 6.057, "beta": 105.3}, "sites": [["Mo", "2e", 0.2368, 0.25, 0.0186], ["H", "2e", 0.6464, 0.25, 0.151], ["S", "2e", 0.8211, 0.25, 0.704]], "relaxed_in": "r²SCAN+rVV10", "starting_structure": "a calculated one from the Alexandria database"}, "ground_state": {"method": "r²SCAN+rVV10", "program": "our DFT code", "energy_above_hull_meV_per_atom": 85, "magnetic_order": "none"}, "notes_on_the_results": {"notes": ["Within 1.5 eV of the Fermi level the density of states, per eV and atom and averaged over about 0.1 eV, is highest (0.59) at −1.15 eV. It stays above half of that from −1.73 to −0.88 eV, which reaches beyond those 1.5 eV. Within 1.5 eV of the Fermi level it is lowest (0.14) at −0.65 eV."]}, "run_times": {"this_property": ["Our DFT code, r²SCAN+rVV10 single point with density of states (6 atoms, 528 k-points, 3,234-point k-mesh for the density of states): 17 s on 16 vCPUs (Intel Xeon)."]}}